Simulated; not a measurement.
{"formula": "LaAgGa2", "space_group": "Pnma", "property": "electric field gradients and quadrupole couplings", "method": {"name": "r²SCAN", "program": "dft", "known_error": "In our tests on 74 crystals, 83 quadrupole couplings of various elements lay typically 10% from the measured ones, and within 25% four times in five, though small ones can be far off."}, "notes": ["The gradients are for atoms at rest. Vzz is the tensor's principal value of largest size. A coupling is the size of eQVzz/h, for the isotope's tabulated quadrupole moment Q (Stone, IAEA, INDC(NDS)-0833, 2021). A site's number counts its element's sites in the structure's order."], "caution": "Some of these results are doubtful; see the notes after them.", "structure": {"cell": {"a": 7.155, "b": 4.526, "c": 10.446}, "sites": [["La", "4c", 0.2105, 0.25, 0.1679], ["Ag", "4c", 0.4648, 0.25, 0.9024], ["Ga", "4c", 0.0856, 0.25, 0.8507], ["Ga", "4c", 0.2956, 0.25, 0.4624]], "relaxed_in": "r²SCAN", "starting_structure": "a guess, made by putting other elements into another crystal's structure, and relaxing or resizing it with learned potentials"}, "values": {"sites": {"La": {"Vzz_1e21_V_per_m2": -4.54, "asymmetry": 0.91, "isotope": "139La", "quadrupole_coupling_size_MHz": 22.6, "highest_NQR_line_MHz": 4.41}, "Ag": {"Vzz_1e21_V_per_m2": 3.59, "asymmetry": 0.69}, "Ga1": {"Vzz_1e21_V_per_m2": 2.99, "asymmetry": 0.3, "Vzz_axis": "at 85° to its shortest bond (to Ga)", "isotope": "69Ga", "quadrupole_coupling_size_MHz": 12.4, "highest_NQR_line_MHz": 6.28}, "Ga2": {"Vzz_1e21_V_per_m2": -4.77, "asymmetry": 0.42, "Vzz_axis": "at 58° to its shortest bond (to Ga)", "isotope": "69Ga", "quadrupole_coupling_size_MHz": 19.7, "highest_NQR_line_MHz": 10.2}}}, "ground_state": {"method": "r²SCAN", "program": "dft", "energy_above_hull_meV_per_atom": 38, "magnetic_order": "none"}, "notes_on_the_results": {"notes": ["By Löwdin's projections, Ga1's p orbital along the axis of Vzz holds 0.71 electrons, and the two across it 0.79 each on average; Ga2's p orbital along the axis of Vzz holds 0.84 electrons, and the two across it 0.75 each on average. These counts move charge from anions to cations, so they compare only between sites with like neighbours, and to about 0.03 electron. In our tests an imbalance of under 0.2 electron followed the gradient poorly.", "At La and Ag, a coarser mesh of k-points may change the gradient by up to a quarter, or by 0.04 × 10²¹ V/m² where it is small.", "Where the asymmetry is near 1, Vzz's sign and axis say little."]}, "run_times": {"this_property": ["r²SCAN single point with electric field gradients, 2 runs (16 atoms): 18 s (288 k-points) and 27 s (600 k-points) on 16 vCPUs (AMD EPYC).", "r²SCAN single point (16 atoms, 288 k-points): 22 s on 16 vCPUs (AMD EPYC).", "Together these used 18 vCPU-minutes."]}}